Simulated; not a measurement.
{"formula": "Y2AgAu3Ga4", "space_group": "P-4m2", "property": "Mössbauer parameters", "of": {"nucleus": "197Au"}, "method": {"name": "r²SCAN", "program": "dft", "known_error": "Those of linear gold(I) were 11 to 38% too small, and those of square-planar gold(III) up to 1.9 mm/s off, most of all where the measured one is near zero."}, "notes": ["Spin–orbit coupling is left out, which can move the gradients at and beside Au. In our tests it moved some heavy elements' by next to nothing, and Bi's in Bi₂Se₃ by over half.", "The line was fitted to shifts from −1.47 to +2.45 mm/s, so one outside that range may be further off."], "caution": "Some of these results are doubtful; see the notes after them.", "structure": {"cell": {"a": 4.252, "c": 10.808}, "sites": [["Y", "2g", 0, 0.5, 0.2488], ["Ag", "1a", 0, 0, 0], ["Au", "1b", 0.5, 0.5, 0], ["Au", "2g", 0, 0.5, 0.6351], ["Ga", "1c", 0.5, 0.5, 0.5], ["Ga", "1d", 0, 0, 0.5], ["Ga", "2g", 0, 0.5, 0.8632]], "relaxed_in": "r²SCAN", "starting_structure": "a calculated one from the Alexandria database"}, "values": {"sites": {"Au1": {"isomer_shift_mm_per_s": null, "quadrupole_splitting_mm_per_s": -0.72, "Vzz_1e21_V_per_m2": -6.82, "asymmetry": 0, "Vzz_axis": "along c"}, "Au2": {"isomer_shift_mm_per_s": null, "quadrupole_splitting_mm_per_s": 0.1, "Vzz_1e21_V_per_m2": 0.87, "asymmetry": 0.74, "Vzz_axis": "along c (towards a neighbouring Ga)"}}}, "ground_state": {"method": "r²SCAN", "program": "dft", "energy_above_hull_meV_per_atom": 19, "magnetic_order": "none"}, "notes_on_the_results": {"notes": ["The parameters are for atoms at rest. Velocities are for the γ ray of 77.3 keV. The splitting has the sign of eQVzz, for the ground level's tabulated quadrupole moment Q of +547 mb (Stone, IAEA, INDC(NDS)-0833, 2021). A site's number counts its element's sites in the structure's order.", "At Au1 the isomer shift comes out as +3.12 mm/s.", "At Au2 the isomer shift comes out as +4.58 mm/s.", "At Au2, a coarser mesh of k-points changes the quadrupole splitting by 0.01 mm/s.", "By Löwdin's projections in the DFT code, Au1's d orbitals hold 9.59 electrons, and dxy + dx²−y² − (dxz + dyz)/2 − dz² is +0.02, with z along the axis of Vzz; Au2's d orbitals hold 9.52 electrons, and dxy + dx²−y² − (dxz + dyz)/2 − dz² is 0.00, with z along the axis of Vzz. These counts move charge from anions to cations, so they compare only between sites with like neighbours, and to about 0.03 electron. A positive imbalance makes Vzz more positive, but uneven p orbitals, which aren't counted, often outweigh it.", "The isomer shift is against a source in Pt, from the density at the nucleus by a straight line that is fitted to the measured shifts of 12 sites. It misses those by nearly a fifth of their range, so the shift isn't given as a value."]}, "run_times": {"this_property": ["r²SCAN single point with electric field gradients (10 atoms, 1,960 k-points): 3.0 min on 4 vCPUs (Intel Xeon).", "r²SCAN single point with electric field gradients on a coarser k-mesh as a check (10 atoms, 968 k-points): 51 s on 4 vCPUs (Intel Xeon).", "r²SCAN single point (10 atoms, 432 k-points): 40 s on 4 vCPUs (AMD EPYC).", "Together these used 18 vCPU-minutes."]}}